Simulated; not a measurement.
{"property": "hyperfine couplings of a paramagnetic defect, as ESR and ENDOR would see them", "host": "monoclinic ZrO₂", "formula": "ZrO2", "defect": "Ti on a site of Zr next to an interstitial O", "symbol": "Ti_Zr–O_i", "charge": -1, "spin_S": "1/2", "method": "Every coupling is calculated by DFT, and not measured, in the plane-wave PAW program VASP 6.6.1 (a patched build), with the tensors as in Szász, Hornos, Marsman and Gali (Phys. Rev. B 88, 075202). Each is under its method's name: the screened hybrid HSE06; DD-PBE0, an unscreened hybrid with a share of 1/ε∞ = 0.206 of exact exchange (with ε∞ from r²SCAN in our DFT code); the meta-GGA r²SCAN; or the GGA PBEsol. With less exact exchange a trapped carrier tends to spread further. The cell has 144 sites, on r²SCAN's lattice from our DFT code, with the Γ point alone, a cutoff of 400 eV and the PAW files O, Ti_sv and Zr_sv_GW. The starting structure and the spin came from an earlier search over sites, shapes and spins, in r²SCAN and HSE06 in our DFT code. HSE06 relaxed it at that spin, aiming at forces under 0.05 eV/Å. Each method was then made self-consistent at that one structure and spin, from HSE06's orbitals. The contact term includes VASP's perturbative term for the core's polarisation at O and Ti, which VASP finds with a GGA's potential in every method. It leaves out the frozen core's polarisation at Zr. The calculation is scalar-relativistic, with no spin–orbit coupling, and so has no g shift and no orbital term. It has no vibrations either. Nuclear spins, moments and abundances are from EasySpin's table, after Stone (IAEA INDC(NDS)-0658 and 0650).", "lab_check": "For nuclei other than transition-metal guests' own, the method passed its check against 73 measured couplings of 45 centres: HSE06's median error in a coupling's size was 7%, with 65 within 30%. DD-PBE0's was 7%, r²SCAN's 10% and PBEsol's 19%. HSE06's median error in 16 measured quadrupole couplings' sizes was 8%, and 58 of 71 centres had the point group of their source's model. Signs weren't checked, and many of the measured values were read from abstracts or from others' tables. Another 8 measured centres have no finished calculation.", "known_error": "In tests in HSE06 on a few centres, the largest coupling of the atom with the most spin changed by up to 7% in a cell twice as large (5 centres, in SiC, AlN, Si₃N₄ and HfO₂), by up to 3% with a higher cutoff and finer grids (9 centres), and by under 1% when relaxed further (10). In the first two of those tests, weaker couplings changed by up to 11% and 6%. All of those were at the Γ point. For five more centres in smaller cells of InGaZnO₄, In₂O₃ and ZnO, three of them at a mean-value point, the higher cutoff and finer grids changed none by over 4%. In narrower gaps the spin reaches further, and the errors are larger: for Se⁺ in Si, in PBEsol, 512 sites on a mesh changed the nearest Si's coupling by about 20%, and a weaker one by over a factor of two. Each PAW file was tested on a few small radicals or free ions, against all-electron X2C in PySCF in the same functional, with the coupling's operator by our own code. Each isotope below has VASP's error in a for the worst test with s-like spin, and for the worst with pure p or d spin, whose a comes from polarisation alone, where there was such a test. Those errors are percentages of the all-electron HSE06 value, and a positive one lies on the side away from zero. With p or d spin, much of r²SCAN's and PBEsol's difference from HSE06 in a is this error in the core's treatment, so b and the atoms' spins compare the functionals more fairly. The field gradients weren't tested in that way. Quadrupole couplings of B, Zn, Ga, Ge and In may be somewhat off. Searching 61 defects again, with three times the random moves, found a lower state at 7 of their 183 stable charges (4%).", "definitions": "Couplings are for H = S·A·I, with the state's whole spin S, and include the sign of the isotope's magnetic moment. The isotropic part a is the contact term. The axial part b is half of the dipolar principal value of largest size, so an axial tensor has a + 2b along its axis and a − b across it. At g = 2, 28.0 MHz splits a line by 1 mT. Vzz is the electric field gradient's principal value of largest size, and η is |Vxx − Vyy|/|Vzz|. In the methods other than HSE06, b and Vzz are from the principal values whose axes lie nearest to HSE06's. An atom's spin is the net spin, in electrons, of all the space that is nearer to it than to any other atom, so a vacancy's is shared among its neighbours. The parts by angular momentum are those within its PAW sphere, which misses much of a diffuse orbital and can take in some of a neighbour's. Places are in Å from the defect's middle. They and the axes are in the Cartesian frame of the primitive cell below. A small v is a vacancy.", "notes": ["In the search this charge was never the lowest, at any Fermi level in the gap, so it would be seen only out of equilibrium, as after light or irradiation.", "A small a of Zr is rough, and wasn't used in finding the point group. The couplings were calculated with VASP's fine grid doubled. "], "structure_in_HSE06": {"in_words": "One O lies between the sites, with 5 O at 2.04 to 2.64 Å and 3 Zr at 2.13 to 2.32 Å. One Ti lies on a 7-fold site of Zr, with 7 O at 1.84 to 2.61 Å. Those two atoms are 3.64 Å apart.", "atoms_as_element_x_y_z_spin": ["O -0.16 -0.03 -1.81 0.59", "Ti 0.16 0.03 1.81 0.00", "O -0.98 -1.14 2.68 0.00", "O -0.65 -0.84 0.32 0.01", "O -1.26 1.27 1.42 0.00", "O 0.13 -1.60 -3.08 0.39", "O 1.76 -0.81 0.80 0.00", "Zr 1.10 0.25 -3.51 -0.02", "O 1.39 -0.87 3.38 0.00", "O 0.96 1.63 3.09 0.00", "Zr 0.67 -1.87 -0.94 -0.01", "Zr -1.98 0.56 -0.50 0.00", "O -1.03 2.25 -1.16 0.03", "O 1.45 1.83 0.44 0.00", "O -0.54 1.44 -3.94 0.00", "O 2.35 -0.87 -1.86 0.00", "O 1.88 1.74 -2.16 0.00", "O -2.85 -0.87 -1.87 0.00"]}, "spin_on_all_atoms_by_element": {"HSE06": {"O": 1.04, "Ti": 0.0, "Zr": -0.04}, "DD-PBE0": {"O": 1.04, "Ti": 0.0, "Zr": -0.04}, "r²SCAN": {"O": 1.04, "Ti": 0.0, "Zr": -0.04}, "PBEsol": {"O": 1.03, "Ti": 0.0, "Zr": -0.03}}, "isotopes": {"¹⁷O": {"I": "5/2", "γ/2π_MHz/T": -5.774, "Q_barn": -0.0256, "natural_abundance_percent": 0.038, "tests_on_radicals": {"with s-like spin": {"all_electron_a_in_HSE06_MHz": -275, "VASP's_error_percent": {"HSE06": 3, "r²SCAN": 15, "PBEsol": 6}}, "with pure p spin": {"all_electron_a_in_HSE06_MHz": -58.8, "VASP's_error_percent": {"HSE06": 5, "r²SCAN": 69, "PBEsol": 19}}, "VASP's_error_in_b_in_HSE06_percent": 2}}, "⁴⁷Ti": {"I": "5/2", "γ/2π_MHz/T": -2.404, "Q_barn": 0.302, "natural_abundance_percent": 7.44, "tests_on_radicals": {"with pure d spin": {"all_electron_a_in_HSE06_MHz": 54.8, "VASP's_error_percent": {"HSE06": 21, "r²SCAN": -7}}, "with s-like spin": {"all_electron_a_in_HSE06_MHz": -40.1, "VASP's_error_percent": {"HSE06": -18, "r²SCAN": 28, "PBEsol": -20}}, "VASP's_error_in_b_in_HSE06_percent": 6}}, "⁹¹Zr": {"I": "5/2", "γ/2π_MHz/T": -3.975, "Q_barn": -0.176, "natural_abundance_percent": 11.22, "tests_on_radicals": {"with pure d spin": {"all_electron_a_in_HSE06_MHz": 241, "VASP's_error_percent": {"HSE06": 16, "r²SCAN": 58}}, "with s-like spin": {"all_electron_a_in_HSE06_MHz": -255, "VASP's_error_percent": {"HSE06": -12, "r²SCAN": -9, "PBEsol": -10}}, "VASP's_error_in_b_in_HSE06_percent": 0}}}, "about_the_shells": "No symmetry was imposed on the runs. The approximate point group has those of the crystal's operations that keep the nearby atoms within 0.07 Å (0.2 Å in a flexible network, if its bonds match), and the main spins and their couplings within 15%, in HSE06 or on a mesh if one was run. Spins and tensors are averaged over it, since the supercell and its k-point often have less symmetry than the defect. Where they split like nuclei by more than that, the group found is too low. A shell is the nuclei of one element that lie about as far from the defect's middle and whose principal values match within about 5% of the largest, by symmetry or by chance. Its values are their mean, and its place, neighbours and axis are those of one of them. Only the defect's own atoms, those with the most spin and the most strongly coupled are given, and none that lies nearly as close to the defect's image in the next cell. The values are for one frozen structure, whose spin can be gathered on fewer atoms than ESR finds. A real centre that hops or tunnels between like distortions shows their average, and one on another of the host's sites may differ.", "approximate_point_group": "C1", "shells": [{"nucleus": "¹⁷O", "count": 1, "role": "the defect's own and the one with the most spin in HSE06", "place_Å": "-0.16 -0.03 -1.81", "neighbours": "2 O at 2.04 to 2.34 Å and 3 Zr at 2.13 to 2.32 Å", "spin_on_each_atom": {"HSE06": 0.591, "DD-PBE0": 0.58, "r²SCAN": 0.565, "PBEsol": 0.522}, "spin_in_its_sphere_in_HSE06": {"s": 0.011, "p": 0.508}, "isotropic_a_MHz": {"HSE06": -58.5, "DD-PBE0": -53.7, "r²SCAN": -88.5, "PBEsol": -37.8}, "core's_part_of_a_in_HSE06_MHz": 83.6, "axial_b_MHz": {"HSE06": -95.4, "DD-PBE0": -93.8, "r²SCAN": -91.5, "PBEsol": -82.2}, "principal_values_in_HSE06_MHz": [-249, 37.2, 36.5], "axis_of_b_in_HSE06": "0.16 0.77 0.62", "quadrupole_coupling_eQVzz/h_MHz": {"HSE06": -8.51, "DD-PBE0": -8.3, "r²SCAN": -7.92, "PBEsol": -6.88}, "η_in_HSE06": 0.26}, {"nucleus": "⁴⁷Ti", "count": 1, "role": "the defect's own", "place_Å": "0.16 0.03 1.81", "from_the_nearest_atom_with_the_most_spin_Å": 3.64, "neighbours": "7 O at 1.84 to 2.61 Å", "spin_on_each_atom": {"HSE06": -0.001, "DD-PBE0": -0.001, "r²SCAN": -0.001, "PBEsol": -0.001}, "spin_in_its_sphere_in_HSE06": {"d": -0.001}, "isotropic_a_MHz": {"HSE06": -0.13, "DD-PBE0": -0.14, "r²SCAN": -0.17, "PBEsol": -0.17}, "core's_part_of_a_in_HSE06_MHz": -0.06, "axial_b_MHz": {"HSE06": -0.07, "DD-PBE0": -0.07, "r²SCAN": -0.07, "PBEsol": -0.08}, "principal_values_in_HSE06_MHz": [-0.27, -0.1, -0.03], "axis_of_b_in_HSE06": "0.21 0.04 0.98", "quadrupole_coupling_eQVzz/h_MHz": {"HSE06": -26.1, "DD-PBE0": -25.9, "r²SCAN": -25.5, "PBEsol": -24.1}, "η_in_HSE06": 0.96}, {"nucleus": "¹⁷O", "count": 1, "place_Å": "0.13 -1.60 -3.08", "from_the_nearest_atom_with_the_most_spin_Å": 2.04, "neighbours": "1 O at 2.04 Å and 3 Zr at 2.09 to 2.22 Å", "spin_on_each_atom": {"HSE06": 0.392, "DD-PBE0": 0.393, "r²SCAN": 0.39, "PBEsol": 0.385}, "spin_in_its_sphere_in_HSE06": {"s": 0.009, "p": 0.342}, "isotropic_a_MHz": {"HSE06": -53.1, "DD-PBE0": -49.0, "r²SCAN": -70.6, "PBEsol": -34.5}, "core's_part_of_a_in_HSE06_MHz": 57.4, "axial_b_MHz": {"HSE06": -65.8, "DD-PBE0": -65.7, "r²SCAN": -64.9, "PBEsol": -61.7}, "principal_values_in_HSE06_MHz": [-185, 13.0, 12.3], "axis_of_b_in_HSE06": "-0.31 0.76 0.57", "quadrupole_coupling_eQVzz/h_MHz": {"HSE06": -4.35, "DD-PBE0": -4.38, "r²SCAN": -4.29, "PBEsol": -4.14}, "η_in_HSE06": 0.32}, {"nucleus": "¹⁷O", "count": 1, "place_Å": "-1.03 2.25 -1.16", "from_the_nearest_atom_with_the_most_spin_Å": 2.53, "neighbours": "3 Zr at 2.05 to 2.18 Å", "spin_on_each_atom": {"HSE06": 0.032, "DD-PBE0": 0.033, "r²SCAN": 0.038, "PBEsol": 0.045}, "spin_in_its_sphere_in_HSE06": {"s": 0.001, "p": 0.028}, "isotropic_a_MHz": {"HSE06": -7.63, "DD-PBE0": -7.32, "r²SCAN": -9.63, "PBEsol": -5.94}, "core's_part_of_a_in_HSE06_MHz": 4.65, "axial_b_MHz": {"HSE06": -5.8, "DD-PBE0": -5.97, "r²SCAN": -6.8, "PBEsol": -7.39}, "principal_values_in_HSE06_MHz": [-19.2, -1.88, -1.79], "axis_of_b_in_HSE06": "-0.56 0.80 0.21", "quadrupole_coupling_eQVzz/h_MHz": {"HSE06": -0.92, "DD-PBE0": -0.88, "r²SCAN": -0.78, "PBEsol": -0.7}, "η_in_HSE06": 0.93}, {"nucleus": "⁹¹Zr", "count": 1, "place_Å": "1.10 0.25 -3.51", "from_the_nearest_atom_with_the_most_spin_Å": 2.13, "neighbours": "8 O at 2.07 to 2.35 Å", "spin_on_each_atom": {"HSE06": -0.018, "DD-PBE0": -0.017, "r²SCAN": -0.016, "PBEsol": -0.012}, "spin_in_its_sphere_in_HSE06": {"s": -0.004, "p": -0.001, "d": -0.014}, "isotropic_a_MHz": {"HSE06": 15.3, "DD-PBE0": 14.6, "r²SCAN": 14.0, "PBEsol": 12.8}, "axial_b_MHz": {"HSE06": 0.39, "DD-PBE0": 0.36, "r²SCAN": 0.37, "PBEsol": 0.33}, "principal_values_in_HSE06_MHz": [16.1, 15.2, 14.7], "axis_of_b_in_HSE06": "0.84 0.25 -0.48", "quadrupole_coupling_eQVzz/h_MHz": {"HSE06": 25.5, "DD-PBE0": 25.5, "r²SCAN": 24.9, "PBEsol": 25.2}, "η_in_HSE06": 0.05}, {"nucleus": "⁹¹Zr", "count": 1, "place_Å": "0.67 -1.87 -0.94", "from_the_nearest_atom_with_the_most_spin_Å": 2.2, "neighbours": "8 O at 2.07 to 2.36 Å", "spin_on_each_atom": {"HSE06": -0.014, "DD-PBE0": -0.013, "r²SCAN": -0.013, "PBEsol": -0.01}, "spin_in_its_sphere_in_HSE06": {"s": -0.003, "p": -0.001, "d": -0.01}, "isotropic_a_MHz": {"HSE06": 12.1, "DD-PBE0": 11.2, "r²SCAN": 10.6, "PBEsol": 9.53}, "axial_b_MHz": {"HSE06": 0.55, "DD-PBE0": 0.5, "r²SCAN": 0.52, "PBEsol": 0.37}, "principal_values_in_HSE06_MHz": [13.2, 12.1, 11.1], "quadrupole_coupling_eQVzz/h_MHz": {"HSE06": 18.3, "DD-PBE0": 18.3, "r²SCAN": 17.7, "PBEsol": 17.9}, "η_in_HSE06": 0.25}, {"nucleus": "¹⁷O", "count": 1, "place_Å": "-0.62 -3.98 -3.84", "from_the_nearest_atom_with_the_most_spin_Å": 4.46, "neighbours": "3 Zr at 2.06 to 2.12 Å", "spin_on_each_atom": {"HSE06": 0.017, "DD-PBE0": 0.019, "r²SCAN": 0.023, "PBEsol": 0.029}, "spin_in_its_sphere_in_HSE06": {"s": 0.001, "p": 0.015}, "isotropic_a_MHz": {"HSE06": -5.27, "DD-PBE0": -5.25, "r²SCAN": -6.92, "PBEsol": -5.09}, "core's_part_of_a_in_HSE06_MHz": 2.49, "axial_b_MHz": {"HSE06": -3.14, "DD-PBE0": -3.31, "r²SCAN": -3.94, "PBEsol": -4.59}, "principal_values_in_HSE06_MHz": [-11.5, -2.22, -2.06], "axis_of_b_in_HSE06": "0.47 0.88 0.06", "quadrupole_coupling_eQVzz/h_MHz": {"HSE06": -0.81, "DD-PBE0": -0.77, "r²SCAN": -0.65, "PBEsol": -0.59}, "η_in_HSE06": 0.67}, {"nucleus": "⁹¹Zr", "count": 1, "place_Å": "-1.79 -2.44 -3.16", "from_the_nearest_atom_with_the_most_spin_Å": 3.2, "neighbours": "7 O at 2.06 to 2.28 Å", "spin_on_each_atom": {"HSE06": -0.007, "DD-PBE0": -0.006, "r²SCAN": -0.006, "PBEsol": -0.004}, "spin_in_its_sphere_in_HSE06": {"s": -0.001, "d": -0.005}, "isotropic_a_MHz": {"HSE06": 6.54, "DD-PBE0": 6.13, "r²SCAN": 6.36, "PBEsol": 6.06}, "axial_b_MHz": {"HSE06": 0.25, "DD-PBE0": 0.23, "r²SCAN": 0.23, "PBEsol": 0.21}, "principal_values_in_HSE06_MHz": [7.04, 6.4, 6.19], "axis_of_b_in_HSE06": "0.68 0.71 -0.19", "quadrupole_coupling_eQVzz/h_MHz": {"HSE06": -20.0, "DD-PBE0": -19.9, "r²SCAN": -19.7, "PBEsol": -19.6}, "η_in_HSE06": 0.95}], "agreement_between_methods": {"about": "Each is against HSE06. The overlap is 1 − Σ|s − s′|/Σ(|s| + |s′|) over all atoms, and is 1 where their spins are the same. The counts and the mean are over the shells above that have a principal value of 5 MHz or more in HSE06, and the mean is of the changes' sizes, in the principal value whose axis lies nearest to that of HSE06's largest. DD-PBE0 has nearly HSE06's share of exact exchange in this host, so their agreement is little test.", "DD-PBE0": {"overlap_of_the_atoms'_spins": 0.99, "shells_with_the_same_sign_of_a": "7 of 7", "same_strongest_shell": true, "mean_change_in_the_largest_principal_value_percent": 4}, "r²SCAN": {"overlap_of_the_atoms'_spins": 0.97, "shells_with_the_same_sign_of_a": "7 of 7", "same_strongest_shell": true, "mean_change_in_the_largest_principal_value_percent": 13}, "PBEsol": {"overlap_of_the_atoms'_spins": 0.93, "shells_with_the_same_sign_of_a": "7 of 7", "same_strongest_shell": true, "mean_change_in_the_largest_principal_value_percent": 16}}, "host_crystal": {"space_group": "P2_1/c", "primitive_cell_Å": ["5.1534 0.0000 -0.0098", "0.0000 5.2249 0.0000", "-0.8617 0.0000 5.2606"], "supercell_matrix": [[-1, -2, -1], [1, -2, 1], [-2, 1, 1]], "nearest_image_Å": 12.5}, "run_times": ["a rough start in PBEsol or PBEsol+U, an HSE06 relaxation, and the couplings in HSE06 and then in the three other methods, in VASP (145 atoms): 12,676 s on 16 vCPUs (Intel Xeon)."]}